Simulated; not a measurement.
{"formula": "Ba4AgBi3O12", "space_group": "Im-3m", "property": "orbital make-up of the electronic states", "method": {"name": "r²SCAN, with Löwdin's projections of the states", "program": "our DFT code", "known_error": "In our tests on 61 crystals, our DFT code and VASP agreed within 0.05 eV on a centre and 1 point on a share nine times in ten, but another choice of orbitals often changes a share by 10 to 60% of itself, and typically moves a centre by 0.1 eV, or by 0.3 for an early metal's d and 0.7 for a metal's p."}, "notes": ["Our DFT code projects the states on free atoms' orbitals, made orthogonal by Löwdin's method, and our own script averages over energy, so counts and shares are approximate.", "A shell's centre is the mean energy of the middle 80% of its filled states, over all its element's atoms, and its marks are the means around their 10% and 90% points. Its count includes its share of the bonds, so a formally empty shell has one too.", "What a shell has below the lowest energy that is counted, as in the 2s bands of N, O and F, is left out, so its count can be short.", "Energies are from the Fermi level, and states are counted down to −12 eV, or −17 for Ba 5p and Bi 6s. A shell may have gaps between its marks, so its centre is a mean and needn't be a level. Weight in a distant band can pull a mark far out, and the centre too.", "Densities of states are of both spins, and are converged to about 5%, except beside narrow peaks and in dips. Those at the Fermi level are averaged over about 0.1 eV, so beside a steep edge they take in its tail.", "The rest of the states lies in shells that aren't named, such as most elements' outer s, or in no orbital, as between the atoms. Most metals' empty p shells aren't projected on, so their neighbours' counts and shares take in part of that weight.", "The empty d shell of Ba is projected on for the shares, and not for the counts.", "The d shell of Ba is wide enough to take in part of the neighbours' states, so its weight at the Fermi level can be too high.", "These states are calculated without spin–orbit coupling, which would split Ba 5p and Bi 6p.", "The remaining notes are on the crystal's structure and ground state.", "r²SCAN puts Cu's and Ag's filled d levels too high, so such a compound's gap is typically 0.8 to 1.5 eV too narrow, and can close."], "values": {"filled_shells": {"Ag 4d": {"electrons_per_atom": 9.5, "centre_eV": -2.76, "lower_mark_eV": -4.6, "upper_mark_eV": -0.7}, "Ba 5p": {"electrons_per_atom": 5.9, "centre_eV": -11.7, "lower_mark_eV": -11.9, "upper_mark_eV": -11.5}, "Bi 6s": {"electrons_per_atom": 1.0, "centre_eV": -9.13, "lower_mark_eV": -10.7, "upper_mark_eV": -3.2}, "Bi 6p": {"electrons_per_atom": 1.1, "centre_eV": -4.74, "lower_mark_eV": -7.2, "upper_mark_eV": -2.3}, "O 2p": {"electrons_per_atom": 5.1, "centre_eV": -2.56, "lower_mark_eV": -5.6, "upper_mark_eV": -1.2}}, "states_at_the_fermi_level_per_eV_per_atom": 0.077, "mean_states_per_eV_per_atom_in_ranges_from_the_fermi_level": {"−1.5 to 0 eV": 0.52, "−0.3 to 0 eV": 0.087, "0 to 0.3 eV": 0.054, "0 to 1.5 eV": 0.054}, "shares_at_the_fermi_level_percent": {"O 2p": 55, "Ag 4d": 30, "Bi 6s": 7, "Bi 6p": 1, "the rest": 6}, "states_at_the_fermi_level_per_eV_per_atom_of_its_element": {"Ag 4d": 0.46, "Ba 5d": 0.001, "Bi 6s": 0.036, "Bi 6p": 0.006, "O 2p": 0.072}}, "structure": {"cell": {"a": 8.587}, "sites": [["Ag", "2a", 0, 0, 0], ["Ba", "8c", 0.25, 0.25, 0.25], ["Bi", "6b", 0, 0.5, 0.5], ["O", "12d", 0.25, 0, 0.5], ["O", "12e", 0.2608, 0, 0]], "relaxed_in": "r²SCAN", "starting_structure": "a calculated one from the Alexandria database"}, "ground_state": {"method": "r²SCAN", "program": "our DFT code", "energy_above_hull_meV_per_atom": 0, "magnetic_order": "none"}, "notes_on_the_results": {"notes": ["Within 1.5 eV of the Fermi level the density of states, per eV and atom and averaged over about 0.1 eV, is highest (1.51) at −1.20 eV. Within 1.5 eV of the Fermi level it is lowest (0.034) at +0.30 eV."]}, "run_times": {"this_property": ["Our DFT code, r²SCAN single point with density of states, 2 runs (20 atoms, 6×6×6 k-mesh, 11×11×11 k-mesh for the density of states): 19 to 25 s each on 16 vCPUs (AMD EPYC).", "Of these, the runs added for the analysis of the shells (methods run: r²SCAN) used 5.1 vCPU-minutes.", "Of these, the runs added for the analysis of the Fermi level (methods run: r²SCAN) used 6.7 vCPU-minutes.", "A calculation may also rest on runs that weren't added for it."]}}